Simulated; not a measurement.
{"formula": "TcAlSi", "space_group": "P4/nmm", "property": "refractive index and optical absorption", "method": {"name": "r²SCAN by independent particles, moved to HSE06's gap, without excitons, local fields, phonons or spin–orbit coupling", "program": "dft", "known_error": "In our tests on 54 crystals with direct gaps over 1.2 eV, it missed the refractive index measured below the gap by 3% on average, while Abbe numbers were about a quarter too high, and absorption near the edge was often only half the measured."}, "notes": ["The onsets share the error of HSE06's gap. In our tests on 150 semiconductors to which it gave 1 to 4 eV, HSE06 missed the measured gap by 0.3 eV on average, and was up to about 1 eV too narrow in ionic ones.", "Coordinates of k are in the reciprocal axes of the conventional cell.", "The remaining notes are on the crystal's structure and ground state.", "In an intermetallic compound, boride, carbide or silicide of a transition metal, the gap in r²SCAN can be too wide as well as too narrow."], "caution": "Some of these results are doubtful; see the notes after them.", "structure": {"origin_choice": 2, "cell": {"a": 3.148, "c": 8.102}, "sites": [["Tc", "2c", 0.25, 0.25, 0.2297], ["Al", "2c", 0.25, 0.25, 0.5922], ["Si", "2c", 0.25, 0.25, 0.9155]], "relaxed_in": "r²SCAN", "starting_structure": "a calculated one from the Open Quantum Materials Database"}, "values": {"refractive_index_at_long_wavelengths": 3.94, "electronic_permittivity": 15.5, "refractive_index_at_589_nm": 4.56, "refractive_index_at_589_nm_by_polarisation": {"across c": 4.44, "along c": 4.79}, "birefringence_at_long_wavelengths": 0.263, "birefringence_at_589_nm": 0.349, "abbe_number": null, "onset_of_direct_absorption_at_1_per_μm_eV": 1.81, "onset_above_band_gap_eV": 0.44, "onset_of_direct_absorption_at_10_per_μm_eV": 2.39, "direct_absorption_at_589_nm_per_μm": 2.8, "efficiency_of_an_ideal_solar_cell_0.5_μm_thick_by_direct_absorption_percent": 19.3}, "ground_state": {"method": "r²SCAN", "program": "dft", "energy_above_hull_meV_per_atom": 0, "magnetic_order": "none"}, "notes_on_the_results": {"notes": ["Every transition is moved up by 0.49 eV, which makes the least direct gap 1.65 eV, as in HSE06. The band gap in HSE06 is 1.37 eV, and without phonons nothing is absorbed between the two.", "The transition across r²SCAN's least direct gap, at a point near k = (0.23, 0.23, 0), is weak: its Kane energy 2|p|²/m is 0.04 eV, as a mean over polarisations (0.06 across c and 0.00 along c). The first transition at that point whose mean Kane energy is 1 eV or more lies 1.46 eV higher.", "Some polarisation reaches 1 per μm at 1.75 eV, and at 1.98 eV all of them do, a spread of 0.23 eV. By axis, it is first reached at 1.75 eV across c and 1.98 eV along c.", "Up to 9 eV, the mean ε₂, smoothed by 0.1 eV, has peaks of 24 at 5.0 eV and 24 at 6.2 eV.", "Light of 589 nm lies above the direct gap, so the index there is the real part of a complex one, which we haven't tested and which can change fast with the wavelength. The mean index rises by 0.3775 from 656 to 486 nm, for an Abbe number of 9.5, which doesn't count, since the crystal absorbs at or near those wavelengths.", "Sunlight (AM1.5G) offers 34.1 mA/cm² above the band gap of 1.37 eV, of which a film 500 nm thick on a mirror, with no reflection at its front, absorbs 19.9 by direct transitions. With only the radiative loss of a perfect absorber with that gap, a film's efficiency would be 19.3%."]}, "run_times": {"this_property": ["HSE06 single point with band energies (6 atoms, 216 k-points, bands at 8 k-points): 13 s on 16 vCPUs (Intel Xeon).", "r²SCAN single point with independent-particle optics (6 atoms, 384 k-points, 192-point k-mesh for the optics, 51 bands, k·p interpolation between the k-points): 36 s on 4 vCPUs (Intel Xeon).", "r²SCAN single point with independent-particle optics (6 atoms, 384 k-points, 1 k-point for the optics, 19 empty bands): 12 s on 4 vCPUs (Intel Xeon).", "Together these used 6.7 vCPU-minutes."]}}